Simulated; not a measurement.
{"formula": "Ir7Al", "space_group": "Fm-3m", "property": "Bader charges", "method": {"name": "r²SCAN, with Bader's analysis of the density", "program": "our DFT code", "known_error": "In our tests on over 100 crystals, our DFT code's and VASP's mean charges of an element differed by 0.01 e in the median, and by about 0.3 e at most, in perchlorates, where our DFT code's match a calculation with all the electrons."}, "notes": ["Sites are numbered by element in the order of the structure's list, and are given only where an element's atoms differ by 0.05 e or more.", "A Bader charge is not an oxidation state: in a salt it's usually smaller, and in an alloy it also counts how the atoms share the space.", "Our own script averages the atoms' charges, and gives any maximum of the density on a bond between two like atoms of a non-metal or metalloid to those atoms.", "Electrons between the atoms, as in an electride, count as an atom's unless the density has a maximum there.", "The values leave out spin–orbit coupling."], "structure": {"cell": {"a": 7.672}, "sites": [["Ir", "4a", 0, 0, 0], ["Ir", "24d", 0, 0.25, 0.25], ["Al", "4b", 0.5, 0.5, 0.5]], "relaxed_in": "r²SCAN", "starting_structure": "a calculated one from the Alexandria database"}, "values": {"mean_charges_e": {"Ir": -0.33, "Al": 2.3}, "charges_of_unlike_sites_e": {"Ir1": -0.02, "Ir2": -0.38}, "mean_basin_volumes_Å3": {"Ir": 15.5, "Al": 4.3}}, "ground_state": {"method": "r²SCAN", "program": "our DFT code", "energy_above_hull_meV_per_atom": 11, "magnetic_order": "none"}, "run_times": {"this_property": ["Our DFT code, r²SCAN single point with Bader charges (8 atoms, 9×9×9 k-mesh): 7 s on 4 vCPUs (AMD EPYC)."]}}